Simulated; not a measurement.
{"formula": "CaCu2Zn3", "space_group": "P6/mmm", "property": "orbital make-up of the electronic states", "method": {"name": "r²SCAN, with Löwdin's projections of the states", "program": "our DFT code", "known_error": "In our tests on 61 crystals, our DFT code and VASP agreed within 0.05 eV on a centre and 1 point on a share nine times in ten, but another choice of orbitals often changes a share by 10 to 60% of itself, and typically moves a centre by 0.1 eV, or by 0.3 for an early metal's d and 0.7 for a metal's p."}, "notes": ["Our DFT code projects the states on free atoms' orbitals, made orthogonal by Löwdin's method, and our own script averages over energy, so counts and shares are approximate.", "A shell's centre is the mean energy of the middle 80% of its filled states, over all its element's atoms, and its marks are the means around their 10% and 90% points. Its count includes its share of the bonds, so a formally empty shell has one too.", "In our tests against measurement (in arXiv:1505.05245 and arXiv:2007.11150), r²SCAN put the d states of Zn and Cd 1.6 to 3.2 eV too high.", "Energies are from the Fermi level, and states are counted down to −12 eV, or −17 for Zn 3d. A shell may have gaps between its marks, so its centre is a mean and needn't be a level. Weight in a distant band can pull a mark far out, and the centre too.", "Densities of states are of both spins, and are converged to about 5%, except beside narrow peaks and in dips. Those at the Fermi level are averaged over about 0.1 eV, so beside a steep edge they take in its tail.", "The empty d shell of Ca is projected on for the shares, and not for the counts.", "The d shell of Ca is wide enough to take in part of the neighbours' states, so its weight at the Fermi level can be too high."], "caution": "Some of these results are doubtful; see the notes after them.", "values": {"filled_shells": {"Cu 3d": {"electrons_per_atom": 9.8, "centre_eV": -3.18, "lower_mark_eV": -3.9, "upper_mark_eV": -2.6}, "Zn 3d": {"electrons_per_atom": 10.0, "centre_eV": -7.53, "lower_mark_eV": -8.0, "upper_mark_eV": -7.1}}, "states_at_the_fermi_level_per_eV_per_atom": 0.39, "mean_states_per_eV_per_atom_in_ranges_from_the_fermi_level": {"−1.5 to 0 eV": 0.36, "−0.3 to 0 eV": 0.41, "0 to 0.3 eV": 0.4, "0 to 1.5 eV": 0.33}, "shares_at_the_fermi_level_percent": {"Ca 3d": 23, "Cu 3d": 7, "Zn 3d": 1, "the rest": 69}, "states_at_the_fermi_level_per_eV_per_atom_of_its_element": {"Ca 3d": 0.55, "Cu 3d": 0.079, "Zn 3d": 0.008}}, "structure": {"cell": {"a": 5.211, "c": 4.099}, "sites": [["Ca", "1a", 0, 0, 0], ["Cu", "2c", "1/3", "2/3", 0], ["Zn", "3g", 0.5, 0, 0.5]], "relaxed_in": "r²SCAN", "starting_structure": "a calculated one from the Alexandria database"}, "ground_state": {"method": "r²SCAN", "program": "our DFT code", "energy_above_hull_meV_per_atom": 0, "magnetic_order": "none"}, "notes_on_the_results": {"notes": ["Within 1.5 eV of the Fermi level the density of states, per eV and atom and averaged over about 0.1 eV, is highest (0.47) at +0.30 eV. Within 1.5 eV of the Fermi level it is lowest (0.24) at +1.40 eV.", "The rest of the states lies in shells that aren't named, such as most elements' outer s, or in no orbital, as between the atoms. At the Fermi level it is so large that the named shells are a poor description. Most metals' empty p shells aren't projected on, so their neighbours' counts and shares take in part of that weight."]}, "run_times": {"this_property": ["Our DFT code, r²SCAN single point with density of states, 2 runs (6 atoms, 576 k-points, 3,600-point k-mesh for the density of states): 23 to 25 s each on 4 vCPUs (AMD EPYC).", "Of these, the runs added for the analysis of the shells (methods run: r²SCAN) used 92 vCPU-seconds.", "Of these, the runs added for the analysis of the Fermi level (methods run: r²SCAN) used 1.7 vCPU-minutes.", "A calculation may also rest on runs that weren't added for it."]}}